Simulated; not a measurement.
{"formula": "CaSc3Fe", "space_group": "Pm-3m", "property": "magnetic ground state among collinear orders", "method": {"name": "r²SCAN", "program": "dft", "known_error": "On metals of V to Ni other than oxides and halides in our tests, it told rightly whether a magnet has a net moment or is an antiferromagnet in 82 of 96, made strong magnets' net moments 14% too large on average, and gave moments to 13 of 22 that have no magnetic order. Its competing phases and elements may have used any of our builds. Put on one zero, their energies agreed within 0.13 meV per atom in nine of ten, but about one magnetic run in fifty ended in another state."}, "notes": ["The moments are spins alone, and a site's is that within a sphere whose radius is about 0.4 of its atom's shortest bond.", "The polarisation is averaged over about 0.1 eV.", "Moments that are too large can reverse the polarisation's sign, as they do in iron.", "r²SCAN puts the magnetic metals Cr, Fe and Co too low in energy beside many of their compounds, so one that has been made can seem unstable, most of all where that element is among its competing phases.", "In our tests r²SCAN made most magnetic metals' net moments too large, a few by over half. A weak moment can be several times too large, and even a large one may not be real."], "caution": "Some of these results are doubtful; see the notes after them.", "structure": {"cell": {"a": 5.001}, "sites": [["Ca", "1a", 0, 0, 0], ["Sc", "3c", 0, 0.5, 0.5], ["Fe", "1b", 0.5, 0.5, 0.5]], "relaxed_in": "r²SCAN", "starting_structure": "a calculated one from the Alexandria database"}, "values": {"magnetic_order": "ferrimagnetic", "kind_of_order_is_decided_in_this_method": true, "net_moment_μB_per_formula_unit": 0.14, "magnetisation_T": 0.013, "site_moments_μB": {"Sc": 0.17, "Fe": -1.12}, "spin_polarisation_at_fermi_level_percent": 28, "list_of_orders": [{"order": "parallel spins on Fe", "energy_meV_per_magnetic_atom": 0}, {"order": "spins opposed in 1/6 of the Fe–Fe pairs at 5.00 Å", "energy_meV_per_magnetic_atom": 25}, {"order": "spins opposed in 1/3 of the Fe–Fe pairs at 5.00 Å (0.9 μB on Fe)", "energy_meV_per_magnetic_atom": 57}, {"order": "spins opposed in 2/3 of the Fe–Fe pairs at 5.00 Å (0.7 μB on Fe)", "energy_meV_per_magnetic_atom": 67}]}, "ground_state": {"method": "r²SCAN", "program": "dft", "energy_above_hull_meV_per_atom": 179}, "notes_on_the_results": {"notes": ["By their coarse meshes of k-points, the list's energies can be several meV off.", "The sites' moments are largely cancelled by an opposed spin that is spread over the other atoms and between them.", "This is the lowest state found from ten collinear starts. The list's distances and energies, per Fe, are from rougher runs with fewer k-points, on the structure relaxed from parallel spins. With the two compared states relaxed and with the full k-points, the best other state of short period whose large spins aren't parallel (spins opposed in 1/3 of the pairs at 5.00 Å) lies 53 meV per Fe higher. An order that turns over less often, as with two layers up and two down, or unevenly, as with one spin in four, lies closer to parallel spins, at +26 meV per Fe with the full k-points, but isn't counted as the best other state. The list leaves out the state without moments, which lies at +72."]}}